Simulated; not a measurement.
{"formula": "Rh3Zn2Ge", "space_group": "Cmmm", "property": "orbital make-up of the electronic states", "method": {"name": "r²SCAN, with Löwdin's projections of the states", "program": "our DFT code", "known_error": "In our tests on 61 crystals, our DFT code and VASP agreed within 0.05 eV on a centre and 1 point on a share nine times in ten, but another choice of orbitals often changes a share by 10 to 60% of itself, and typically moves a centre by 0.1 eV, or by 0.3 for an early metal's d and 0.7 for a metal's p."}, "notes": ["Our DFT code projects the states on free atoms' orbitals, made orthogonal by Löwdin's method, and our own script averages over energy, so counts and shares are approximate.", "A shell's centre is the mean energy of the middle 80% of its filled states, over all its element's atoms, and its marks are the means around their 10% and 90% points. Its count includes its share of the bonds, so a formally empty shell has one too.", "In our tests against measurement (in arXiv:1505.05245 and arXiv:2007.11150), r²SCAN put the d states of Zn and Cd 1.6 to 3.2 eV too high.", "Energies are from the Fermi level, and states are counted down to −12 eV, or −17 for Zn 3d, Ge 4s and Ge 4p. A shell may have gaps between its marks, so its centre is a mean and needn't be a level. Weight in a distant band can pull a mark far out, and the centre too.", "Densities of states are of both spins, and are converged to about 5%, except beside narrow peaks and in dips. Those at the Fermi level are averaged over about 0.1 eV, so beside a steep edge they take in its tail.", "The rest of the states lies in shells that aren't named, such as most elements' outer s, or in no orbital, as between the atoms. Most metals' empty p shells aren't projected on, so their neighbours' counts and shares take in part of that weight."], "structure": {"cell": {"a": 4.222, "b": 12.686, "c": 5.994}, "sites": [["Rh", "4k", 0, 0, 0.253], ["Rh", "8n", 0, 0.3296, 0.2609], ["Zn", "2b", 0.5, 0, 0], ["Zn", "2c", 0.5, 0, 0.5], ["Zn", "4i", 0, 0.1666, 0], ["Ge", "4j", 0, 0.1601, 0.5]], "relaxed_in": "r²SCAN", "starting_structure": "a calculated one from the Alexandria database"}, "values": {"filled_shells": {"Rh 4d": {"electrons_per_atom": 8.6, "centre_eV": -2.68, "lower_mark_eV": -5.5, "upper_mark_eV": -1.1}, "Zn 3d": {"electrons_per_atom": 10.0, "centre_eV": -7.26, "lower_mark_eV": -7.6, "upper_mark_eV": -6.3}, "Ge 4s": {"electrons_per_atom": 1.3, "centre_eV": -10.1, "lower_mark_eV": -11.7, "upper_mark_eV": -5.0}, "Ge 4p": {"electrons_per_atom": 2.8, "centre_eV": -4.89, "lower_mark_eV": -7.7, "upper_mark_eV": -1.8}}, "states_at_the_fermi_level_per_eV_per_atom": 0.23, "mean_states_per_eV_per_atom_in_ranges_from_the_fermi_level": {"−1.5 to 0 eV": 0.75, "−0.3 to 0 eV": 0.26, "0 to 0.3 eV": 0.18, "0 to 1.5 eV": 0.38}, "shares_at_the_fermi_level_percent": {"Rh 4d": 75, "Ge 4p": 8, "Ge 4s": 1, "Zn 3d": 1, "the rest": 15}, "states_at_the_fermi_level_per_eV_per_atom_of_its_element": {"Rh 4d": 0.35, "Zn 3d": 0.009, "Ge 4s": 0.02, "Ge 4p": 0.11}}, "ground_state": {"method": "r²SCAN", "program": "our DFT code", "energy_above_hull_meV_per_atom": 18, "magnetic_order": "none"}, "notes_on_the_results": {"notes": ["Within 1.5 eV of the Fermi level the density of states, per eV and atom and averaged over about 0.1 eV, is highest (1.52) at −1.35 eV. Within 1.5 eV of the Fermi level it is lowest (0.16) at +0.25 eV.", "The remaining notes are on the crystal's structure and ground state.", "The crystal lies 18 meV per atom above another structure of this formula, one built by analogy with a form of Mg₂Rh₃Ge, in space group P-3m1."]}, "run_times": {"this_property": ["Our DFT code, r²SCAN single point with density of states (12 atoms, 486 k-points, 2,816-point k-mesh for the density of states): 66 s on 16 vCPUs (Intel Xeon)."]}}